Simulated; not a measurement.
{"formula": "CdZnTe2", "space_group": "P3m1", "property": "point defect", "of": {"defect": "Zn vacancy"}, "method": {"name": "r²SCAN+rVV10 supercell at one k-point, searched from several starting structures in PBEsol, corrected for its size, and set against HSE06's band edges", "program": "VASP 6.6.1, with our DFT code for the band edges and the permittivity, and pydefect 0.10.1 for the correction"}, "notes": ["Charges from +4 to −2 were calculated, in a supercell of 48 atoms whose images lie 11.5 Å apart. There, at one mean-value k-point, away from Γ, VASP relaxed 30 defect structures with PBEsol, and then, with r²SCAN+rVV10, the best at each charge that the defect held. A relaxation stops, often at its first step in the second functional, once it is predicted to gain under 4 meV more in the first or 8 meV in the second, and that gain is counted. One that runs out of steps may have up to 50 meV left. The size correction (after Kumagai and Oba) uses a static permittivity of 10.1 to 10.5 by axis.", "At a charge of 0 or above, the vacancy's holes can bond the anions around it in many ways. So further starting structures brought those anions together, or moved one towards the empty site. The most promising new structures, if any, were also relaxed in r²SCAN+rVV10, and count where it finds them clearly lower. A still lower one isn't ruled out.", "The remaining notes are on the crystal's structure and ground state.", "The gap in r²SCAN+rVV10 is typically 20 to 30% too narrow, by our tests.", "With spin–orbit coupling a gap in r²SCAN+rVV10 is usually too narrow, so it needn't be nearer the real one than the gap without."], "caution": "Some of these results are doubtful; see the notes after them.", "structure": {"cell": {"a": 4.434, "c": 7.355}, "sites": [["Cd", "1a", 0, 0, 0], ["Zn", "1b", "1/3", "2/3", 0.4924], ["Te", "1a", 0, 0, 0.3819], ["Te", "1b", "1/3", "2/3", 0.8508]], "relaxed_in": "r²SCAN+rVV10", "starting_structure": "a calculated one from the Alexandria database"}, "values": {"host_band_gap_eV": 1.69, "stable_charges": [0, -1, -2], "transition_levels": [{"charges": "0/-1", "above_valence_band_eV": 0.17, "below_conduction_band_eV": 1.52}, {"charges": "-1/-2", "above_valence_band_eV": 0.3, "below_conduction_band_eV": 1.39}], "formation_energy_with_fermi_level_at_valence_band_top_eV": {"+3": 2.39, "+2": 1.95, "+1": 2.6, "0": 1.76, "-1": 1.93, "-2": 2.23}, "formation_energy_with_fermi_level_in_mid_gap_eV": 0.55, "growth_for_these_energies": {"favours_the_defect": "most", "chemical_potentials_from_elements_at_0_K_eV": {"Zn": -1.07}, "in_equilibrium_with": ["the phases into which the crystal would decompose, in its place", "elemental Te", "solid ZnTe from the Materials Project"]}, "opposite_growth": {"chemical_potentials_from_elements_at_0_K_eV": {"Zn": -0.04}, "in_equilibrium_with": ["the phases into which the crystal would decompose, in its place", "elemental Cd", "solid CdTe from the Materials Project", "solid ZnTe from the Materials Project"], "adds_to_formation_energy_eV": 1.03}, "unpaired_electrons": {"0": 0, "-1": 1, "-2": 0}}, "ground_state": {"method": "r²SCAN+rVV10", "program": "our DFT code", "energy_above_hull_meV_per_atom": 25, "magnetic_order": "none"}, "notes_on_the_results": {"notes": ["Aligned by the mean electrostatic potential, HSE06's valence-band top lies 0.23 eV below r²SCAN+rVV10's, and its conduction-band bottom 0.22 eV above r²SCAN+rVV10's, whose gap is 1.24 eV with the supercell's settings. These values leave out spin–orbit coupling, which narrows the ground state's gap by 0.27 eV. Unless it is said below, a deep level stays put while those edges move, so its depth changes by that edge's shift.", "No positive state was found to be stable in the gap (though the crossing (+2/0) lies only 0.09 eV inside the valence band). At a charge of −1 the hole has a wide orbital made of the band's own states, so that hole's energy is counted from the valence-band top, and moves with it from r²SCAN to HSE06.", "At a charge of −2, its 4 nearest Te (at first 2.64 to 2.69 Å away) move about 0.1 Å inwards. At a charge of −1, with one unpaired electron, its 4 nearest Te (at first 2.64 to 2.69 Å away) move by 0.1 to 0.3 Å inwards. At a charge of 0, its 4 nearest Te (at first 2.64 to 2.69 Å away) move by 0.1 to 0.5 Å inwards, and two Te have formed a bond of 2.83 Å.", "At a charge of +2 it or the atoms near it can rearrange, but the best such structure that was found misses being stable by 0.19 eV where it comes nearest: one Te atom nearby moves 3.0 Å, into the empty site, and then has 3 Te at 2.98 Å.", "These energies put the crystal 25 meV per atom above its competing phases of other formulas, which is within the functional's error, so it is taken as level with them, which narrows the chemical potentials' range or fixes them.", "The following capture's numbers are only for information, and aren't settled, since a carrier has a wide orbital, which so small a cell confines. At a charge of −1 the defect can capture an electron from the conduction-band bottom, which frees 1.39 eV. The atoms then move, by 1.3 amu^½ Å in mass-weighted distance, and give 0.06 eV to phonons, so the emission peaks at 1.32 eV. Of that relaxation, 0.05 eV is the correction for the cell's size, mostly for the ions' polarisation beyond it. The motion and its forces are only those within the cell. They relax too little within the cell for the phonons' energy to be told from noise, but by a classical estimate the band is 0.14 eV wide at half its height at 300 K. As it came, that energy is 17 meV, for a Huang–Rhys factor of 3.8, which is only for information. The two states' parabolas cross 6.7 eV up, which is the classical barrier to capture without light. Any error in HSE06's gap passes into these energies.", "With the Fermi level at the valence-band top, the formation energy is 3.27 eV at a charge of +4. By these runs that charge is never stable, and in a larger cell the defect may not keep it.", "With the Fermi level less than 0.57 eV below the conduction-band bottom its energy is below zero, so it would form until it had pushed the Fermi level back.", "The charge −1 is stable by only 0.07 eV, which is within this method's error, so it may not be stable at all. Only the nearest neighbours are listed, so longer bonds may be left out.", "The remaining notes are on the crystal's structure and ground state.", "Another structure of this formula, one from the Materials Project in space group I-42d, lies 22 meV per atom below the crystal."], "on_the_method": {"known_error": "This sort of defect wasn't checked systematically, but donors' levels deeper than 0.1 eV were 0.4 eV from measured ones on average, and anion vacancies' 0.6 eV; formation energies were 0.5 eV off for Schottky and Frenkel pairs, nearly all in halides, and a like calculation of neutral oxygen vacancies was 0.8 eV off."}}, "run_times": {"this_property": ["Our DFT code, r²SCAN single point, 2 runs (4 atoms): 3 s (75 k-points) and 6 s (375 k-points) on 4 vCPUs (AMD EPYC).", "Our DFT code, r²SCAN single point with band energies, 2 runs (4 atoms, 75 k-points): 4 s (bands at 7 k-points) and 7 s (bands at 68 k-points) on 4 vCPUs (AMD EPYC).", "Our DFT code, HSE06 single point (4 atoms, 144 k-points): 20 s on 16 vCPUs (AMD EPYC).", "Our DFT code, r²SCAN single point with band energies (4 atoms, 196 k-points, bands at 4 k-points): 6 s on 4 vCPUs (AMD EPYC).", "Our DFT code, r²SCAN DFPT Γ-point phonons, permittivity and Born charges with their ground state (4 atoms, 240 k-points, 756-point k-mesh for the density and further k-points of its own for the field's response): 38 s on 16 vCPUs (AMD EPYC).", "pydefect, finite-size charge corrections, 29 runs: 2 to 3 s each on 4 vCPUs (AMD EPYC), summing to 62 s.", "Its runs, timed or not, include those on the perfect crystal, and any on an element, but not those behind its hull of competing phases."]}}